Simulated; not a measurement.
{"formula": "CaGeO3", "space_group": "P-1", "property": "dielectric response", "method": {"name": "r²SCAN perturbation theory, at 0 K", "program": "dft", "known_error": "In our tests against measurements, in r²SCAN, electronic permittivities of main-group and closed-shell compounds were typically 4% too high (65 crystals), and static ones under 20 were 4% off (85, mostly measured at room temperature)."}, "notes": ["The indices and the reflectance, at normal incidence, hold well below the gap and above the vibrations, and the polarisability is by Clausius and Mossotti's relation. A single permittivity is a mean over directions, and the single index and the reflectance follow from the mean electronic permittivity. The principal indices are listed lowest first, and the birefringence is their spread.", "Tensors have x along a and y in the plane of a and b, and a Born tensor is that of the atom at its site's listed position, with a row for each direction of the field. An element's sites are numbered in the structure's order.", "The listed frequencies are harmonic, at Γ and transverse, with each degenerate set given once. Stability away from Γ wasn't calculated.", "The remaining notes are on the crystal's structure and ground state.", "A real form can lie above another if it is made at high pressure or temperature. DFT can also misrank two forms, as r²SCAN puts rutile above anatase, and hcp Co above bcc.", "The gap in r²SCAN is typically 20 to 30% too narrow, by our tests."], "structure": {"cell": {"a": 7.301, "b": 7.543, "c": 8.135, "alpha": 103.48, "beta": 94.7, "gamma": 90.12}, "sites": [["Ca", "2i", 0.0305, 0.2536, 0.0123], ["Ca", "2i", 0.2586, 0.9269, 0.7078], ["Ca", "2i", 0.2614, 0.4261, 0.7085], ["Ge", "2i", 0.222, 0.5558, 0.3223], ["Ge", "2i", 0.225, 0.1063, 0.3184], ["Ge", "2i", 0.4464, 0.7739, 0.0947], ["O", "2i", 0.0259, 0.5736, 0.192], ["O", "2i", 0.0278, 0.0238, 0.1884], ["O", "2i", 0.2252, 0.6373, 0.538], ["O", "2i", 0.2306, 0.1268, 0.5321], ["O", "2i", 0.2589, 0.3197, 0.2707], ["O", "2i", 0.289, 0.7257, 0.9195], ["O", "2i", 0.3167, 0.2291, 0.9039], ["O", "2i", 0.4185, 0.6295, 0.2387], ["O", "2i", 0.421, 0.9971, 0.2261]], "relaxed_in": "r²SCAN", "starting_structure": "a measured one from the Crystallography Open Database"}, "values": {"static_permittivity": 7.67, "electronic_permittivity": 2.95, "ionic_permittivity": 4.72, "refractive_index": 1.72, "principal_refractive_indices": [1.709, 1.711, 1.735], "birefringence": 0.025, "reflectance_below_the_gap": 0.07, "electronic_polarisability_Å3_per_formula_unit": 6.81, "static_permittivity_tensor": [[7.33, -0.02, 0], [-0.02, 8.15, 0.08], [0, 0.08, 7.53]], "electronic_permittivity_tensor": [[2.95, 0, 0.04], [0, 2.93, 0], [0.04, 0, 2.98]], "born_charges_e": [{"site": "Ca1", "mean": 2.42, "tensor": [[2.5, 0, 0.01], [0, 2.33, -0.01], [0.05, 0, 2.43]]}, {"site": "Ca2", "mean": 2.42, "tensor": [[2.38, 0.15, 0.09], [0.14, 2.53, 0.01], [0.06, -0.14, 2.34]]}, {"site": "Ca3", "mean": 2.39, "tensor": [[2.38, -0.17, 0.09], [-0.14, 2.43, -0.01], [0.07, 0.14, 2.36]]}, {"site": "Ge1", "mean": 3.16, "tensor": [[3.0, 0.14, 0.02], [0.22, 3.32, 0.05], [-0.17, -0.07, 3.17]]}, {"site": "Ge2", "mean": 3.14, "tensor": [[2.99, -0.14, 0.05], [-0.24, 3.29, -0.02], [-0.15, 0.06, 3.14]]}, {"site": "Ge3", "mean": 3.12, "tensor": [[3.12, 0, -0.16], [0, 3.17, -0.03], [0.35, 0, 3.08]]}, {"site": "O1", "mean": -1.87, "tensor": [[-2.14, 0.12, -0.34], [0.2, -1.67, 0.23], [-0.21, 0.1, -1.79]]}, {"site": "O2", "mean": -1.87, "tensor": [[-2.13, -0.13, -0.36], [-0.2, -1.69, -0.22], [-0.22, -0.1, -1.8]]}, {"site": "O3", "mean": -1.81, "tensor": [[-1.22, -0.01, 0.01], [-0.02, -1.81, -0.18], [0.03, -0.11, -2.4]]}, {"site": "O4", "mean": -1.75, "tensor": [[-1.18, 0.01, -0.05], [0.02, -1.74, 0.19], [-0.01, 0.13, -2.32]]}, {"site": "O5", "mean": -1.91, "tensor": [[-1.12, 0.02, -0.07], [0.02, -3.19, -0.02], [-0.1, -0.01, -1.4]]}, {"site": "O6", "mean": -1.8, "tensor": [[-1.8, 0, -0.23], [0, -1.53, -0.03], [-0.48, -0.03, -2.09]]}, {"site": "O7", "mean": -1.89, "tensor": [[-2.53, 0.01, 0.07], [0.01, -1.6, 0.03], [0.14, 0.01, -1.54]]}, {"site": "O8", "mean": -1.88, "tensor": [[-2.13, -0.44, 0.44], [-0.58, -1.91, 0.76], [0.32, 0.54, -1.61]]}, {"site": "O9", "mean": -1.88, "tensor": [[-2.12, 0.42, 0.43], [0.57, -1.93, -0.73], [0.32, -0.51, -1.59]]}], "infrared_active_frequencies_cm-1": [81, 121, 130, 139, 145, 147, 172, 175, 193, 204, 208, 216, 230, 236, 244, 267, 269, 275, 278, 299, 305, 308, 314, 327, 339, 350, 356, 384, 403, 431, 453, 514, 534, 737, 749, 771, 776, 808, 813, 852, 865, 942], "permittivity_that_each_adds": [0.02, 0.07, 0.08, 0.2, 0.07, 0.05, 0.07, 0.08, 0.07, 0.16, 0.23, 0.06, 0.15, 0.14, 0.07, 0.15, 0.38, 0.04, 0.14, 0.05, 0.38, 0.28, 0.08, 0.06, 0.32, 0.13, 0.38, 0.06, 0.07, 0.03, 0.02, 0.04, 0.07, 0.13, 0.03, 0.17, 0.1, 0.0, 0.01, 0.06, 0.01, 0.02], "other_optical_frequencies_cm-1": [63, 73, 81, 97, 120, 130, 138, 146, 151, 157, 173, 187, 197, 214, 217, 227, 238, 244, 256, 262, 276, 291, 299, 315, 326, 328, 345, 355, 360, 372, 390, 400, 430, 472, 522, 531, 733, 757, 776, 785, 806, 809, 829, 869, 943], "highest_polar_longitudinal_frequency_cm-1": 957}, "measured": ["Measured on CaGeO3 (perovskite, Pnma): static permittivity 25 (approximate, decompressed high-pressure phase, infrared reflectivity).", "Measured on CaGeO3 (phase not stated): static permittivity 8.9 (ceramic, at 10 GHz)."], "ground_state": {"method": "r²SCAN", "program": "dft", "energy_above_hull_meV_per_atom": 12, "magnetic_order": "none"}, "notes_on_the_results": {"notes": ["Of the 4.72 that the ions add to the mean permittivity, 0.38 comes from the vibration at 269 cm⁻¹ (kinetic energy 50% O, 39% Ca and 11% Ge), 0.38 from that at 305 cm⁻¹ (63% O, 22% Ca and 15% Ge) and 0.38 from that at 356 cm⁻¹ (81% O and 11% Ge). The lowest vibration that adds 0.1 or more is at 139 cm⁻¹ (44% O, 34% Ca and 22% Ge), and adds 0.20. The polar vibrations' mean frequency, weighted by what each adds and taken over inverse squares, is 253 cm⁻¹. That leaves out those under 130 cm⁻¹, which together add only 0.08.", "The lowest optical vibration's kinetic energy is 48% Ge, 36% O and 16% Ca, and the highest one's 95% O.", "The structure's symmetry forbids piezoelectricity.", "The remaining notes are on the crystal's structure and ground state.", "The crystal lies 12 meV per atom above another structure of this formula, one from the Materials Project in space group I4_1/a."]}, "run_times": {"this_property": ["r²SCAN DFPT Γ-point phonons, permittivity and Born charges with their ground state (30 atoms, 24 k-points, 32-point k-mesh for the field's response in a reduced basis): 25 min on 16 vCPUs (AMD EPYC)."]}}